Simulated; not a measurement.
{"material": "amorphous InGaZnO₄", "defect": "Pd in place of In", "method": "These results are calculated by density functional theory, in the hybrid HSE06 unless a key names another functional. The film is modelled by 6 periodic cells, with no surface, which were chosen from 8 for a low energy and a wide gap. First the learned potential PET-MAD-S 1.6 quenched them from the melt at about 60 K/ps, with springs to keep hot anions from pairing. r²SCAN then aged each by keeping whichever of over 100 local disturbances lowered it, and r²SCAN+rVV10 relaxed it to zero stress. Plain r²SCAN then relaxed its atoms once more. Each site is a random In atom of a cell. The film only relaxes about the defect, and isn't melted or annealed with it, so an impurity that was there during growth may be bonded otherwise. Our plane-wave PAW DFT code relaxed each charge at fixed volume and spin, first in r²SCAN (500 eV) from distorted starts and from the neighbouring charges' structures, and then in HSE06 (450 eV) from the best of those, at the k-point (¼, ¼, ¼), with Γ too for the band edges. Spin–orbit coupling and zero-point motion are left out. Charged cells have Kumagai and Oba's correction, and vertical levels that of Gake et al., both in our own code, with the film's dielectric constants from perturbation theory in r²SCAN, at Γ in one to three of its cells.", "known_error": "In our tests, mostly on vacancies, H and main-group guests in oxides and nitrides, a site's thermodynamic level in HSE06 moved by 0.05 eV in VASP at the same structures (root mean square), by 0.2 in a cell four times as large, and by 0.2 with 60% more starts, which moved a mean of six sites by 0.1. Most hardly moved, and a few by 1 eV or more. Those starts moved HSE06's vertical levels by 0.4 eV, and formation energies in both HSE06 and r²SCAN by 0.2, apart from two sites in Si₃N₄. Where we compared them, HSE06's gaps of such cells lay from about 1.5 eV under measured ones (SiO₂ and AlN) to about 1 over (Nb₂O₅), so whether a level near an edge is in a real film's gap isn't settled.", "check_against_measurements": "In HSE06, eleven vertical levels in amorphous oxides were 0.9 eV from measured absorption, photoemission and detrapping energies (root mean square), which misses our bar of 0.6, though an absorption also has the attraction that these leave out. The error in a change was 1.2 eV, against 2.1 for predicting none. HSE06's thermodynamic levels in two silicate glasses failed against redox potentials in melts: under 80% of pairs were in order, and changes were worse than predicting none. A melt compensates each charge and these cells don't, and the errors follow the defect's charge, by about 1 eV for each unit.", "warnings": [], "definitions": "A level is the Fermi level at which two relaxed charges are equal in energy, whatever barrier lies between them. A vertical level keeps the atoms of its first charge, and has no attraction between electron and hole. Each method's edges are its own highest filled and lowest empty levels of the same cell with nothing added. They can be tail states, and they and the film's own traps can lie on the miscoordinated atoms that a fast quench leaves. U is the level at which a charge gains an electron less that at which it loses one. It is given only at sites where every carrier is on or beside the defect, and the spin on the Pd changes in both steps with no bond between anions made or broken, so its mean needn't be the difference of the mean levels. A carrier counts as spread if under about half of it lies in a sphere of 15 atoms' volume. So small a cell can't hold a shallow, hydrogen-like state. A state with no unpaired electron is spin-restricted. Each method has its own state of each charge, which is the lowest that it found, except that one with a spread carrier has to be 0.7 eV lower to count, and one with a carrier trapped elsewhere 0.5 eV. Charges that weren't tried can be lower, as the film itself can trap further carriers. A bond is any contact within 0.45 Å of the covalent radii's sum that no third atom bridges at over 80°. Formation energies have the Fermi level at the method's own valence edge, and exchange atoms with fcc Pd and tetragonal In. They leave out what the glass itself gained, where undoing the defect shows a gain. If the Pd held all the change, its formal valence would be the charge plus 3. An atom's spin or share is that in its Voronoi cell.", "charges_tried": ["+1", "0", "−1", "−2", "−3"], "site": "6 of 6", "place_angstrom": [2.65, 11.22, 1.82], "bonds_of_the_In_that_was_there_in_r2scan": "O at 2.10, O at 2.14, O at 2.14, O at 2.17, O at 2.19 Å", "the_host_cells_atoms_by_number_of_bonds_in_r2scan": {"Ga": {"4": 10, "5": 4, "6": 1}, "In": {"5": 8, "6": 7}, "O": {"3": 29, "4": 31}, "Zn": {"3": 1, "4": 10, "5": 4}}, "structure_before_relaxing_made_from_the_r2scan_host": {"lattice_angstrom": [[10.852, 0.009, 0.116], [0.005, 11.096, 0.023], [0.115, 0.02, 10.898]], "positions_angstrom": {"Ga1": [1.98, 8.16, 0.97], "Ga2": [5.51, 4.21, 3.62], "Ga3": [10.78, 1.68, 2.45], "Ga4": [3.16, 4.22, 8.77], "Ga5": [2.85, 0.72, 4.8], "Ga6": [7.01, 8.14, 6.9], "Ga7": [9.15, 3.21, 10.74], "Ga8": [-0.01, 5.17, 2.72], "Ga9": [3.76, 7.09, 9.47], "Ga10": [5.55, 5.18, 7.57], "Ga11": [4.86, 7.73, 2.02], "Ga12": [4.9, 6.99, 5.09], "Ga13": [1.64, 10.48, 9.37], "Ga14": [3.97, 1.52, 7.95], "Ga15": [0.06, 2.41, 5.04], "In16": [0.74, 5.44, 10.12], "In17": [9.33, 0.13, 10.84], "In18": [3.83, 9.48, 6.91], "In19": [6.89, 8.58, 10.39], "In20": [1.81, 6.89, 6.87], "In21": [9.7, 8.4, 8.48], "In22": [9.42, 7.43, 0.89], "In23": [0.25, 2.29, 8.01], "In24": [10.63, 9.72, 3.07], "In25": [7.03, 9.74, 2.78], "In26": [8.84, 0.07, 5.67], "In27": [7.78, 1.88, 2.81], "In28": [6.36, 1.34, 10.68], "In29": [6.59, 5.05, 0.94], "O30": [7.24, 0.03, 4.24], "O31": [2.4, 2.44, 8.46], "O32": [6.36, 2.83, 1.26], "O33": [9.89, 6.07, 4.13], "O34": [5.69, 9.21, 1.35], "O35": [6.45, 10.56, 9.72], "O36": [4.61, 5.48, 9.2], "O37": [4.25, 0.77, 0.54], "O38": [7.52, 0.29, 1.38], "O39": [4.84, 8.38, 10.06], "O40": [3.23, 7.75, 5.34], "O41": [2.32, 6.85, 10.66], "O42": [8.4, 1.73, 9.76], "O43": [2.53, 4.11, 10.57], "O44": [-0.14, 0.96, 6.41], "O45": [4.26, 1.05, 6.19], "O46": [8.71, 8.5, 2.8], "O47": [10.74, 3.49, 9.83], "O48": [7.59, 7.55, 8.59], "O49": [2.96, 8.03, 8.11], "O50": [9.97, 6.67, 9.68], "O51": [7.92, 4.44, 10.33], "O52": [2.38, 10.36, 5.8], "O53": [7.41, 1.24, 6.77], "O54": [4.79, 6.08, 1.21], "O55": [9.07, 9.21, 10.45], "O56": [1.63, 5.49, 5.31], "O57": [1.62, 2.02, 1.53], "O58": [10.26, 9.62, 5.09], "O59": [10.41, 0.04, 1.59], "O60": [4.02, 0.57, 3.37], "O61": [1.85, 5.41, 2.53], "O62": [0.33, 8.14, 1.71], "O63": [2.05, 2.44, 4.96], "O64": [2.31, 9.88, 11.06], "O65": [9.35, 2.55, 1.52], "O66": [4.03, 3.65, 2.54], "O67": [5.84, 9.59, 6.77], "O68": [3.09, 8.12, 2.42], "O69": [3.36, 10.88, 8.65], "O70": [6.24, 2.58, 4.07], "O71": [5.53, 6.85, 6.8], "O72": [7.85, 7.39, 5.49], "O73": [10.42, 3.55, 6.54], "O74": [10.58, 7.14, 6.85], "O75": [5.79, 7.75, 3.66], "O76": [4.19, 3.95, 7.16], "O77": [1.3, 11.23, 3.43], "O78": [8.48, 9.68, 7.24], "O79": [10.24, 5.44, 1.14], "O80": [9.61, 1.44, 4.08], "O81": [7.25, 4.56, 7.67], "O82": [7.41, 6.98, 0.69], "O83": [0.5, 0.83, 9.68], "O84": [4.46, 5.23, 4.71], "O85": [0.61, 9.52, 8.22], "O86": [7.01, 5.08, 3.0], "O87": [1.76, 5.32, 8.25], "O88": [5.48, 2.07, 8.86], "O89": [0.21, 3.41, 3.37], "Zn90": [6.93, 10.81, 7.91], "Zn91": [4.45, 10.25, 10.31], "Zn92": [3.23, 5.01, 1.14], "Zn93": [7.74, 6.73, 3.68], "Zn94": [10.51, 5.32, 5.87], "Zn95": [1.59, 2.38, 10.54], "Zn96": [7.19, 2.69, 8.01], "Zn97": [9.67, 7.8, 5.23], "Zn98": [2.2, 3.36, 3.05], "Zn99": [2.99, 4.13, 5.66], "Zn100": [5.96, 1.13, 5.34], "Zn101": [0.63, 10.22, 6.4], "Zn102": [4.82, 1.91, 2.2], "Zn103": [8.26, 5.74, 8.96], "Zn104": [2.43, 6.71, 3.83], "Pd105": [2.65, 11.22, 1.82]}}, "gap_in_hse06_ev": 2.77, "gap_in_r2scan_ev": 1.54, "levels": [{"charges": "+1/0", "above_valence_edge_in_hse06_ev": 0.7, "below_conduction_edge_in_hse06_ev": 2.07, "above_valence_edge_in_r2scan_ev": 0.13}, {"charges": "0/−1", "above_valence_edge_in_hse06_ev": 1.88, "below_conduction_edge_in_hse06_ev": 0.89, "above_valence_edge_in_r2scan_ev": 1.14}, {"charges": "−1/−2", "above_valence_edge_in_hse06_ev": 3.26, "below_conduction_edge_in_hse06_ev": -0.49, "above_valence_edge_in_r2scan_ev": 2.13, "notes_on_hse06": ["Here it lies above the conduction edge, so charge −2 is at best metastable."]}, {"charges": "−2/−3", "above_valence_edge_in_hse06_ev": 3.79, "below_conduction_edge_in_hse06_ev": -1.02, "notes_on_hse06": ["Here it lies above the conduction edge, so charge −3 is at best metastable.", "Here a carrier lies mainly on the film's atoms beyond the defect's first neighbours at charge −3, in a trap that the film has anyway or that the defect made."]}], "vertical_levels": [{"from_charge": "+1", "to_charge": "0", "above_valence_edge_in_hse06_ev": 1.7, "below_conduction_edge_in_hse06_ev": 1.07}, {"from_charge": "0", "to_charge": "+1", "above_valence_edge_in_hse06_ev": -0.14, "below_conduction_edge_in_hse06_ev": 2.91, "notes_on_hse06": ["Here it lies within the valence band."]}, {"from_charge": "0", "to_charge": "−1", "above_valence_edge_in_hse06_ev": 3.2, "below_conduction_edge_in_hse06_ev": -0.43, "notes_on_hse06": ["Here it lies within the conduction band."]}, {"from_charge": "−1", "to_charge": "0", "above_valence_edge_in_hse06_ev": 0.65, "below_conduction_edge_in_hse06_ev": 2.12}, {"from_charge": "−2", "to_charge": "−1", "above_valence_edge_in_hse06_ev": 0.65, "below_conduction_edge_in_hse06_ev": 2.12}], "u_by_charge_in_hse06_ev": {"0": 1.18, "−1": 1.38}, "gained_by_the_glass_itself_in_hse06_ev": 0.13, "states_in_hse06": [{"charge": "+1", "unpaired_electrons": 2, "carriers": "on or beside the defect", "lowest_of_the_charges_tried_at_fermi_levels": "below 0.70 eV", "formation_energy_in_r2scan_ev": 3.1, "correction_included_in_hse06_ev": 0.13, "bonds_of_the_added_Pd": "O at 1.76, O at 1.92, O at 1.97, O at 2.02 Å", "atoms_with_most_spin": [{"atom": "O77", "spin": 1.0, "from_the_added_atom_angstrom": 1.8, "bonds": "Pd at 1.76, In at 2.32 Å"}, {"atom": "Pd105", "spin": 0.76}, {"atom": "O34", "spin": 0.12, "from_the_added_atom_angstrom": 1.9, "bonds": "Pd at 1.92, Ga at 1.98, In at 2.09 Å"}], "other_minima": [{"uncorrected_energy_over_this_in_hse06_ev": 0.33, "unpaired_electrons": 0}], "unpaired_electrons_tried_in_either_method": [0, 2, 4], "starts": {"HSE06": 3, "r²SCAN": 21}, "largest_force_ev_per_angstrom": 0.021, "relaxed_positions_of_atoms_that_moved_over_0.15_angstrom": {"Ga1": [1.85, 8.19, 0.83], "Ga3": [10.66, 1.85, 2.38], "Ga5": [3.21, 1.02, 5.0], "Ga9": [3.82, 7.07, 9.64], "Ga11": [4.93, 7.72, 1.68], "Ga12": [4.94, 7.03, 4.93], "Ga13": [1.6, 10.37, 9.17], "In19": [6.92, 8.6, 10.12], "In20": [1.75, 6.96, 7.06], "In22": [9.28, 7.39, 0.78], "In23": [0.35, 2.25, 8.13], "In24": [10.39, 9.68, 2.89], "In27": [7.54, 1.82, 2.65], "O30": [7.38, 0.12, 4.19], "O31": [2.51, 2.39, 8.57], "O32": [6.19, 2.76, 1.22], "O34": [5.12, 9.68, 1.88], "O35": [6.24, 10.48, 9.64], "O37": [4.03, 1.0, 0.2], "O38": [7.43, 0.16, 1.29], "O39": [4.84, 8.29, 10.6], "O40": [3.31, 7.86, 5.29], "O45": [4.5, 1.27, 6.27], "O46": [8.62, 8.51, 2.62], "O47": [10.59, 3.51, 9.78], "O49": [3.25, 7.9, 8.11], "O52": [2.56, 10.56, 5.68], "O53": [7.6, 1.24, 6.79], "O56": [1.65, 5.64, 5.43], "O57": [1.53, 2.07, 1.7], "O58": [10.38, 9.6, 4.95], "O62": [0.21, 8.15, 1.55], "O64": [2.29, 9.69, 10.72], "O65": [9.16, 2.62, 1.57], "O68": [3.09, 8.1, 2.24], "O69": [3.36, 10.82, 8.5], "O70": [6.35, 2.7, 4.11], "O71": [5.69, 6.81, 6.58], "O72": [7.84, 7.78, 5.22], "O75": [5.79, 7.74, 3.43], "O77": [1.74, 10.25, 3.17], "O80": [9.98, 1.27, 4.09], "O82": [7.16, 7.18, 0.7], "O83": [0.36, 0.59, 9.5], "O84": [4.4, 5.3, 4.56], "O85": [0.81, 9.26, 7.91], "O89": [0.09, 3.52, 3.48], "Zn91": [4.21, 10.25, 10.4], "Zn95": [2.42, 2.07, 10.83], "Zn100": [6.21, 1.32, 5.4], "Zn101": [0.78, 10.27, 6.21], "Zn102": [4.38, 1.88, 1.89], "Pd105": [3.44, 10.03, 2.75]}}, {"charge": "0", "unpaired_electrons": 1, "carriers": "on or beside the defect", "lowest_of_the_charges_tried_at_fermi_levels": "above 0.70 eV and below 1.88 eV", "formation_energy_in_r2scan_ev": 3.23, "bonds_of_the_added_Pd": "O at 1.86, O at 1.99, O at 2.01, O at 2.03 Å", "atoms_with_most_spin": [{"atom": "O77", "spin": 0.66, "from_the_added_atom_angstrom": 1.9, "bonds": "Pd at 1.86, In at 2.18 Å"}, {"atom": "Pd105", "spin": 0.3}], "unpaired_electrons_tried_in_either_method": [1, 3], "starts": {"HSE06": 2, "r²SCAN": 15}, "largest_force_ev_per_angstrom": 0.022, "relaxed_positions_of_atoms_that_moved_over_0.15_angstrom": {"Ga2": [5.42, 4.14, 3.45], "Ga3": [10.68, 1.81, 2.42], "Ga5": [3.09, 0.91, 5.01], "Ga9": [3.78, 7.04, 9.63], "Ga11": [4.95, 7.67, 1.73], "In19": [6.89, 8.61, 10.16], "In27": [7.51, 1.9, 2.66], "In28": [6.18, 1.37, 10.69], "O34": [5.18, 9.57, 1.83], "O35": [6.25, 10.52, 9.72], "O37": [3.94, 1.0, 0.16], "O38": [7.38, 0.23, 1.32], "O39": [4.83, 8.23, 10.57], "O41": [2.3, 6.69, 10.72], "O43": [2.49, 3.94, 10.55], "O45": [4.43, 1.23, 6.25], "O46": [8.67, 8.57, 2.68], "O47": [10.55, 3.55, 9.74], "O49": [3.15, 7.91, 8.15], "O52": [2.48, 10.51, 5.84], "O54": [4.73, 5.92, 1.25], "O57": [1.58, 2.04, 1.75], "O62": [0.23, 8.1, 1.59], "O64": [2.3, 9.65, 10.8], "O66": [3.92, 3.5, 2.52], "O68": [3.07, 7.99, 2.31], "O70": [6.35, 2.72, 4.14], "O71": [5.64, 6.81, 6.63], "O72": [7.86, 7.65, 5.32], "O75": [5.79, 7.68, 3.51], "O76": [4.18, 4.1, 7.15], "O77": [1.73, 10.36, 3.34], "O80": [9.93, 1.27, 4.11], "O82": [7.16, 7.2, 0.75], "O84": [4.36, 5.26, 4.49], "O85": [0.69, 9.43, 8.07], "O89": [0.05, 3.51, 3.46], "Zn91": [4.23, 10.21, 10.52], "Zn95": [2.09, 1.98, 10.71], "Zn98": [2.05, 3.45, 3.12], "Zn100": [6.11, 1.26, 5.35], "Zn102": [3.74, 1.66, 1.93], "Pd105": [3.47, 9.9, 2.84]}}, {"charge": "−1", "unpaired_electrons": 0, "carriers": "on or beside the defect", "lowest_of_the_charges_tried_at_fermi_levels": "above 1.88 eV", "formation_energy_in_r2scan_ev": 4.37, "correction_included_in_hse06_ev": 0.11, "bonds_of_the_added_Pd": "O at 1.98, O at 1.99, O at 2.04, O at 2.08 Å", "other_minima": [{"uncorrected_energy_over_this_in_hse06_ev": 1.02, "unpaired_electrons": 2}], "unpaired_electrons_tried_in_either_method": [0, 2], "starts": {"HSE06": 2, "r²SCAN": 20}, "largest_force_ev_per_angstrom": 0.032, "relaxed_positions_of_atoms_that_moved_over_0.15_angstrom": {"Ga3": [10.67, 1.94, 2.38], "Ga5": [2.99, 0.76, 4.86], "Ga9": [3.79, 7.07, 9.69], "Ga11": [4.9, 7.71, 1.85], "In19": [6.9, 8.59, 10.2], "In23": [0.34, 2.25, 8.15], "In24": [11.07, 9.99, 3.06], "In27": [7.62, 1.86, 2.69], "O30": [7.39, 0.08, 4.15], "O31": [2.5, 2.38, 8.58], "O34": [5.35, 9.53, 1.79], "O35": [6.31, 10.49, 9.68], "O37": [4.09, 1.04, 0.24], "O39": [4.82, 8.3, 10.55], "O45": [4.34, 1.25, 6.18], "O46": [8.6, 8.33, 2.76], "O47": [10.57, 3.56, 9.76], "O49": [3.16, 7.91, 8.19], "O52": [2.49, 10.54, 6.07], "O57": [1.52, 2.19, 1.65], "O58": [10.36, 9.65, 4.98], "O59": [10.35, 0.2, 1.69], "O60": [4.38, 0.68, 3.54], "O62": [0.28, 8.31, 1.71], "O64": [2.29, 9.73, 10.83], "O65": [9.18, 2.71, 1.57], "O70": [6.46, 2.7, 4.18], "O75": [5.72, 7.62, 3.58], "O77": [1.99, 10.82, 3.52], "O80": [9.92, 1.33, 4.1], "O82": [7.26, 7.11, 0.67], "O83": [0.43, 0.66, 9.6], "O85": [0.73, 9.32, 8.08], "O88": [5.58, 2.02, 8.75], "O89": [0.11, 3.53, 3.48], "Zn91": [4.24, 10.25, 10.55], "Zn95": [2.47, 2.06, 10.83], "Zn96": [7.1, 2.75, 7.73], "Zn102": [4.45, 1.84, 1.97], "Pd105": [3.67, 10.08, 2.81]}}, {"charge": "−2", "unpaired_electrons": 1, "carriers": "on or beside the defect", "formation_energy_in_r2scan_ev": 6.51, "correction_included_in_hse06_ev": 0.34, "bonds_of_the_added_Pd": "O at 2.00, O at 2.07, In at 2.91 Å", "atoms_with_most_spin": [{"atom": "Pd105", "spin": 0.74}], "other_minima": [{"uncorrected_energy_over_this_in_hse06_ev": 0.21, "unpaired_electrons": 1}, {"uncorrected_energy_over_this_in_hse06_ev": 0.37, "unpaired_electrons": 1, "carriers": "some spread over the cell"}], "unpaired_electrons_tried_in_either_method": [1, 3], "starts": {"HSE06": 4, "r²SCAN": 17}, "largest_force_ev_per_angstrom": 0.019, "relaxed_positions_of_atoms_that_moved_over_0.15_angstrom": {"Ga2": [5.44, 4.03, 3.5], "Ga5": [2.75, 0.93, 4.94], "Ga11": [4.97, 7.58, 1.93], "In17": [9.39, 0.11, 11.0], "In24": [11.34, 10.01, 3.19], "O30": [7.1, -0.19, 4.35], "O32": [6.53, 2.88, 1.23], "O37": [4.29, 0.81, 0.33], "O39": [4.79, 8.34, 10.2], "O42": [8.44, 1.61, 9.86], "O46": [8.57, 8.22, 2.81], "O52": [2.33, 10.32, 5.63], "O54": [4.83, 5.94, 1.19], "O57": [1.71, 2.15, 1.56], "O58": [10.3, 9.65, 4.95], "O59": [10.49, 0.08, 1.74], "O60": [3.93, 0.61, 3.58], "O62": [0.37, 8.28, 1.88], "O63": [2.11, 2.67, 5.13], "O64": [2.29, 9.76, 10.91], "O66": [3.99, 3.46, 2.47], "O68": [3.13, 7.94, 2.33], "O77": [1.0, 11.92, 3.88], "O80": [9.31, 1.57, 4.2], "O82": [7.41, 6.95, 0.54], "O84": [4.4, 5.17, 4.56], "Zn91": [4.29, 10.2, 10.48], "Zn96": [7.07, 2.73, 7.85], "Zn97": [9.67, 7.84, 5.01], "Zn98": [2.16, 3.43, 3.21], "Zn99": [3.03, 4.25, 5.74], "Zn100": [5.85, 1.04, 5.26], "Zn102": [3.66, 1.58, 1.9], "Pd105": [3.39, 9.84, 3.1]}}, {"charge": "−3", "unpaired_electrons": 2, "carriers": "some trapped elsewhere in the film", "correction_included_in_hse06_ev": 0.85, "bonds_of_the_added_Pd": "O at 2.06, O at 2.15, In at 2.82 Å", "atoms_with_most_spin": [{"atom": "Pd105", "spin": 0.95}, {"atom": "In24", "spin": 0.27, "from_the_added_atom_angstrom": 2.8, "bonds": "O at 2.06, O at 2.11, O at 2.23, O at 2.26, Pd at 2.82 Å"}], "other_minima": [{"uncorrected_energy_over_this_in_hse06_ev": 0.06, "unpaired_electrons": 2, "carriers": "some away from the defect"}], "unpaired_electrons_tried_in_either_method": [0, 2], "starts": {"HSE06": 3, "r²SCAN": 17}, "largest_force_ev_per_angstrom": 0.026, "relaxed_positions_of_atoms_that_moved_over_0.15_angstrom": {"Ga2": [5.46, 4.04, 3.51], "Ga3": [10.93, 1.73, 2.49], "Ga5": [2.74, 0.97, 4.97], "Ga11": [4.97, 7.58, 1.91], "In17": [9.44, 0.09, 11.07], "In24": [11.44, 9.93, 3.25], "In25": [7.16, 9.66, 2.8], "O30": [7.08, -0.19, 4.35], "O32": [6.56, 2.86, 1.25], "O37": [4.33, 0.79, 0.39], "O38": [7.59, 0.24, 1.5], "O39": [4.8, 8.33, 10.21], "O42": [8.47, 1.56, 9.9], "O45": [4.21, 1.0, 6.33], "O46": [8.56, 8.17, 2.79], "O54": [4.86, 5.92, 1.18], "O57": [1.74, 2.13, 1.59], "O59": [10.52, 0.03, 1.83], "O60": [4.0, 0.66, 3.66], "O63": [2.17, 2.73, 5.15], "O64": [2.31, 9.74, 10.9], "O66": [4.0, 3.48, 2.48], "O68": [3.15, 7.91, 2.3], "O70": [6.32, 2.6, 4.2], "O77": [0.98, 11.99, 3.97], "O80": [9.27, 1.61, 4.25], "O82": [7.44, 6.89, 0.46], "Zn91": [4.31, 10.2, 10.49], "Zn96": [7.04, 2.74, 7.83], "Zn97": [9.67, 7.86, 4.99], "Zn98": [2.17, 3.45, 3.24], "Zn99": [3.06, 4.31, 5.74], "Zn100": [5.79, 1.03, 5.2], "Zn102": [3.7, 1.58, 1.96], "Pd105": [3.41, 9.85, 3.18]}}]}